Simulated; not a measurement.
{"formula": "La6Co2Pt", "space_group": "P-31m", "property": "electric field gradients and quadrupole couplings", "method": {"name": "r²SCAN+rVV10", "program": "dft", "known_error": "These runs use's own PAW data, which differ from the ground state's."}, "notes": ["The gradients are for atoms at rest. Vzz is the tensor's principal value of largest size. A coupling is the size of eQVzz/h, for the isotope's tabulated quadrupole moment Q (Stone, IAEA, INDC(NDS)-0833, 2021).", "Spin–orbit coupling is left out, which can move the gradients at and beside Pt. In our tests it moved some heavy elements' by next to nothing, and Bi's in Bi₂Se₃ by over half.", "We haven't compared a gradient at Pt with measurement, so the known error doesn't cover it.", "The remaining notes are on the crystal's structure and ground state.", "r²SCAN puts the magnetic metals Cr, Fe and Co too low in energy beside many of their compounds, so one that has been made can seem unstable, most of all where that element is among its competing phases."], "caution": "Some of these results are doubtful; see the notes after them.", "structure": {"cell": {"a": 7.087, "c": 6.658}, "sites": [["La", "6k", 0.3513, 0, 0.226], ["Co", "2c", "1/3", "2/3", 0], ["Pt", "1a", 0, 0, 0]], "relaxed_in": "r²SCAN+rVV10", "starting_structure": "a calculated one from the Alexandria database"}, "values": {"sites": {"La": {"Vzz_1e21_V_per_m2": -3.77, "asymmetry": 0.38, "isotope": "139La", "quadrupole_coupling_size_MHz": 18.8, "highest_NQR_line_MHz": 3.97}, "Co": {"Vzz_1e21_V_per_m2": 0.08, "asymmetry": 0.0, "isotope": "59Co", "quadrupole_coupling_size_MHz": 0.863, "highest_NQR_line_MHz": 0.185}, "Pt": {"Vzz_1e21_V_per_m2": -4.37, "asymmetry": 0.0, "Vzz_axis": "along c"}}}, "ground_state": {"method": "r²SCAN+rVV10", "program": "dft", "energy_above_hull_meV_per_atom": 133, "magnetic_order": "none", "kind_of_order_is_decided_in_this_method": false}, "notes_on_the_results": {"notes": ["By Löwdin's projections in the DFT code, Pt's d orbitals hold 8.95 electrons, and dxy + dx²−y² − (dxz + dyz)/2 − dz² is −0.04, with z along the axis of Vzz. These counts move charge from anions to cations, so they compare only between sites with like neighbours, and to about 0.03 electron. A positive imbalance makes Vzz more positive, but uneven p orbitals, which aren't counted, often outweigh it.", "The gradient at Pt is what is left of large parts that cancel.", "At La and Co, a coarser mesh of k-points may change the gradient by up to a quarter, or by 0.04 × 10²¹ V/m² where it is small."]}, "run_times": {"this_property": ["r²SCAN+rVV10 single point with electric field gradients (9 atoms, 1,872 k-points): 3.1 min on 4 vCPUs (Intel Xeon).", "r²SCAN+rVV10 single point with electric field gradients on a coarser k-mesh as a check (9 atoms, 768 k-points): 1.9 min on 4 vCPUs (Intel Xeon).", "r²SCAN+rVV10 single point (9 atoms, 392 k-points): 15 s on 16 vCPUs (Intel Xeon).", "Together these used 24 vCPU-minutes."]}}